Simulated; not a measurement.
{"formula": "BiScMoO6", "space_group": "P-31c", "property": "surface energy and band edges", "of": {"face": "(1 0 -1 2)", "termination": "2 O, with O at 0.17 Å beneath it as cut"}, "method": {"name": "r²SCAN on a slab, with HSE06 for the band edges that are marked so", "program": "dft", "known_error": "In our tests on ten faces, ionisation energies were on average 0.4 eV off in HSE06 and 0.8 in r²SCAN, and up to 1.1 and 1.7 too low (MgO), and seven faces' affinities 0.3 and 0.4 eV off on average, and up to 0.9 and 1.2; the surface energy is untested."}, "notes": ["The cut breaks 5.6 Bi–O (2.37 Å), 2.8 Mo–O (1.92 Å) and 2.8 Sc–O (2.09 Å) bonds per nm², for the two new faces together.", "The slab is bare and stoichiometric. A learned potential (PET-OMat) chose its cut and starting positions, from which r²SCAN relaxed it, with its middle held. A reconstruction may have been missed.", "The remaining notes are on the crystal's structure and ground state.", "With spin–orbit coupling a gap in r²SCAN is usually too narrow, so it needn't be nearer the real one than the gap without."], "caution": "Some of these results are doubtful; see the notes after them.", "structure": {"cell": {"a": 5.303, "c": 9.745}, "sites": [["Bi", "2b", 0, 0, 0], ["Sc", "2c", "1/3", "2/3", 0.25], ["Mo", "2d", "2/3", "1/3", 0.25], ["O", "12i", 0.0238, 0.3769, 0.6398]], "relaxed_in": "r²SCAN", "starting_structure": "a calculated one from the Alexandria database", "slab": {"atoms": 108, "thickness_A": 20.1, "surface_cell": {"a": 5.3, "b": 13.39, "gamma": 90.0}}}, "values": {"surface_energy_J_per_m2": 0.47, "ionisation_energy_eV": 6.31, "electron_affinity_eV": 5.25, "ionisation_energy_hse06_eV": 6.75, "electron_affinity_hse06_eV": 5.07, "gap_at_face_eV": 1.05, "tensile_surface_stress_averaged_over_directions_N_per_m": -1.0, "outer_atoms_move_out_from_slab_middle_A": {"O": -0.05}}, "ground_state": {"method": "r²SCAN", "program": "dft", "energy_above_hull_meV_per_atom": 75, "magnetic_order": "none"}, "notes_on_the_results": {"notes": ["Relaxing moves O atoms by up to 1.3 Å, so the values are of a face that has rearranged, and may no longer end as it was cut.", "The surface stress isn't converged with thickness: a thinner slab gives -0.5 N/m.", "The values leave out spin–orbit coupling, which takes the crystal's gap from 1.05 to 0.94 eV, and can move both band edges.", "The remaining notes are on the crystal's structure and ground state.", "At its size, the gap in r²SCAN is typically 20 to 40% too narrow, by our tests, and can be under half the real one."]}, "run_times": {"this_property": ["The learned potential PET-OMat, first guess at the structure, which DFT may not use (18 atoms): 8 s on 4 vCPUs (Intel Xeon).", "The learned potential PET-OMat, screening and relaxations of candidate slabs, 4 runs (at most 128 atoms): from 1.7 min (1 face) to 11 min (14 faces) on 16 vCPUs (AMD EPYC), summing to 21 min.", "r²SCAN relaxation in a fixed cell, 6 runs (cell with vacuum): from 47 s (72 atoms, 8 k-points, 7 steps) to 3.0 min (162 atoms, 4 k-points, 11 steps) on 16 vCPUs, summing to 10 min.", "r²SCAN single point, 14 runs: from 10 s (36 atoms, 36 k-points) to 6.5 min (90 atoms, 55 k-points, cell with vacuum) on 16 vCPUs, summing to 15 min.", "r²SCAN single point, 2 runs (18 atoms): 11 s (64 k-points) and 14 s (48 k-points) on 4 vCPUs (Intel Xeon).", "r²SCAN single point with band energies, 3 runs (cell with vacuum): from 1.9 min (108 atoms, 12 k-points, bands at 22 k-points) to 8.7 min (162 atoms, 6 k-points, bands at 12 k-points) on 16 vCPUs, summing to 13 min.", "r²SCAN single point with band energies, 2 runs (18 atoms, bands at 1 k-point): 7 s (48 k-points) and 8 s (75 k-points) on 4 vCPUs (Intel Xeon).", "HSE06 single point with band energies (18 atoms, 75 k-points, bands at 1 k-point): 27 s on 16 vCPUs (AMD EPYC).", "HSE06 single point, 3 runs (cell with vacuum): from 2.4 min (108 atoms, 2 k-points) to 3.0 min (72 atoms, 6 k-points) on 16 vCPUs, summing to 8.3 min.", "Together these used 18 vCPU-hours.", "These runs were for 4 cuts of its faces together."]}}